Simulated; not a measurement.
{"formula": "ZrMn2Ga5", "space_group": "I4/mmm", "property": "electric field gradients and quadrupole couplings", "method": {"name": "r²SCAN", "program": "dft", "known_error": "In our tests on 74 crystals, none a known magnet or with a U, 83 quadrupole couplings lay typically 10% from the measured ones, but small ones can be far off, and in four salts with nearly degenerate d orbitals Fe's Mössbauer splittings were mostly 1.6 to 3 times too large."}, "notes": ["The gradients are for atoms at rest. Vzz is the tensor's principal value of largest size. A coupling is the size of eQVzz/h, for the isotope's tabulated quadrupole moment Q (Stone, IAEA, INDC(NDS)-0833, 2021). A site's number counts its element's sites in the structure's order.", "The gradients are those of the magnetic state, whose order, uneven filling of the orbitals or slight distortion can give a site a gradient or an asymmetry that the structure's symmetry forbids. Where it makes a site's atoms differ, the largest is given. An NQR line leaves out the hyperfine field of that order, which would split it.", "The remaining notes are on the crystal's structure and ground state.", "r²SCAN can give a metal moments that are too large, or that the real one lacks, and can choose the wrong order."], "caution": "Some of these results are doubtful; see the notes after them.", "structure": {"cell": {"a": 3.962, "c": 15.765}, "sites": [["Zr", "2a", 0, 0, 0], ["Mn", "4e", 0, 0, 0.2419], ["Ga", "2b", 0, 0, 0.5], ["Ga", "8g", 0, 0.5, 0.1375]], "relaxed_in": "r²SCAN", "starting_structure": "a guess, made by putting other elements into a known structure and scaling its cell"}, "values": {"sites": {"Zr": {"Vzz_1e21_V_per_m2": 0.51, "asymmetry": 0.0, "isotope": "91Zr", "quadrupole_coupling_size_MHz": 2.15, "highest_NQR_line_MHz": 0.646}, "Mn": {"Vzz_1e21_V_per_m2": 3.98, "asymmetry": 0.0, "isotope": "55Mn", "quadrupole_coupling_size_MHz": 31.8, "highest_NQR_line_MHz": 9.54}, "Ga1": {"Vzz_1e21_V_per_m2": 9.76, "asymmetry": 0.0, "Vzz_axis": "along c", "isotope": "69Ga", "quadrupole_coupling_size_MHz": 40.4, "highest_NQR_line_MHz": 20.2}, "Ga2": {"Vzz_1e21_V_per_m2": 5.28, "asymmetry": 0.29, "Vzz_axis": "at right angles to c", "isotope": "69Ga", "quadrupole_coupling_size_MHz": 21.8, "highest_NQR_line_MHz": 11.1}}}, "ground_state": {"method": "r²SCAN", "program": "dft", "energy_above_hull_meV_per_atom": 5, "magnetic_order": "ferromagnetic"}, "notes_on_the_results": {"notes": ["By Löwdin's projections, Ga1's p orbital along the axis of Vzz holds 0.54 electrons, and the two across it 0.75 each on average; Ga2's p orbital along the axis of Vzz holds 0.70 electrons, and the two across it 0.83 each on average. These counts move charge from anions to cations, so they compare only between sites with like neighbours, and to about 0.03 electron. In our tests such counts followed large changes of a gradient, but not always those of about 10%.", "At Zr and Mn, a coarser mesh of k-points may change the gradient by up to a quarter, or by 0.04 × 10²¹ V/m² where it is small."]}, "run_times": {"this_property": ["r²SCAN single point with electric field gradients, 2 runs (8 atoms, spin-polarised): 30 s (1,600 k-points) and 58 s (3,087 k-points) on 16 vCPUs (AMD EPYC).", "r²SCAN single point (8 atoms, 784 k-points, spin-polarised): 73 s on 4 vCPUs (AMD EPYC).", "Together these used 28 vCPU-minutes."]}}